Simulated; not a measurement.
{"formula": "LaRhCuGaSn", "space_group": "P4/nmm", "property": "Bader charges", "method": {"name": "r²SCAN, with Bader's analysis of the density", "program": "our DFT code", "known_error": "In our tests on over 100 crystals, our DFT code's and VASP's mean charges of an element differed by 0.01 e in the median, and by about 0.3 e at most, in perchlorates, where our DFT code's match a calculation with all the electrons."}, "notes": ["A Bader charge is not an oxidation state: in a salt it's usually smaller, and in an alloy it also counts how the atoms share the space.", "Our own script averages the atoms' charges, and gives any maximum of the density on a bond between two like atoms of a non-metal or metalloid to those atoms.", "Electrons between the atoms, as in an electride, count as an atom's unless the density has a maximum there.", "The values leave out spin–orbit coupling."], "values": {"mean_charges_e": {"La": 1.56, "Rh": -1.07, "Cu": -0.4, "Ga": 0.27, "Sn": -0.37}, "mean_basin_volumes_Å3": {"La": 22.5, "Rh": 22.4, "Cu": 16.8, "Ga": 15.5, "Sn": 24.6}}, "structure": {"origin_choice": 2, "cell": {"a": 4.545, "c": 9.86}, "sites": [["La", "2c", 0.25, 0.25, 0.2403], ["Rh", "2c", 0.25, 0.25, 0.5939], ["Cu", "2a", 0.75, 0.25, 0], ["Ga", "2b", 0.75, 0.25, 0.5], ["Sn", "2c", 0.25, 0.25, 0.86]], "relaxed_in": "r²SCAN", "starting_structure": "a calculated one from the Open Quantum Materials Database"}, "ground_state": {"method": "r²SCAN", "program": "our DFT code", "energy_above_hull_meV_per_atom": 15, "magnetic_order": "none"}, "run_times": {"this_property": ["Our DFT code, r²SCAN single point with Bader charges (10 atoms, 432 k-points): 30 s on 4 vCPUs (AMD EPYC)."]}}